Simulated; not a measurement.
{"formula": "Li4NiFeO6", "space_group": "C2", "property": "orbital make-up of the electronic states", "method": {"name": "r²SCAN+U (U = 2.4 eV on Ni and 2.5 eV on Fe), with Löwdin's projections of the states", "program": "our DFT code", "known_error": "In our tests on eleven compounds of Cr to Ni, VASP's U, which acts on other orbitals than our DFT code's, gave the d states 1 to 9 points more of the valence edge, in one made the lowest empty state another band's, and moved the d states' centre up by up to 0.4 eV and the anion's p down by up to 0.6 in the five where those were compared, while another choice of orbitals often changes a share by 10 to 60% of itself."}, "notes": ["Our DFT code projects the states on free atoms' orbitals, made orthogonal by Löwdin's method, and our own script averages over energy, so counts and shares are approximate.", "A shell's centre is the mean energy of the middle 80% of its filled states, over all its element's atoms, and its marks are the means around their 10% and 90% points. Its count includes its share of the bonds, so a formally empty shell has one too.", "What a shell has below the lowest energy that is counted, as in the 2s bands of N, O and F, is left out, so its count can be short.", "Energies are from the valence-band top, and states are counted down to −12 eV. A shell may have gaps between its marks, so its centre is a mean and needn't be a level. Weight in a distant band can pull a mark far out, and the centre too.", "The U lowers the filled states of the shell that it acts on and raises the empty ones, so these figures depend on its size.", "The shares of the highest filled and the lowest empty state are means over any states that are degenerate with them. Those within 0.3 eV can differ, since a flatter band nearby can outweigh that state.", "The rest of the states lies in shells that aren't named, such as most elements' outer s, or in no orbital, as between the atoms. Most metals' empty p shells aren't projected on, so their neighbours' counts and shares take in part of that weight.", "The remaining notes are on the crystal's structure and ground state.", "In our tests on oxides, the gap in r²SCAN with a U missed measured ones by 0.5 eV on average, and was about as often too wide as too narrow.", "r²SCAN+U can choose the wrong magnetic order, or give one to a crystal that really has none."], "caution": "The crystal's structure or ground state is in some doubt; see the notes after the results.", "values": {"filled_shells": {"Ni 3d": {"electrons_per_atom": 8.0, "centre_eV": -4.02, "lower_mark_eV": -5.8, "upper_mark_eV": -1.5}, "Fe 3d": {"electrons_per_atom": 5.9, "centre_eV": -3.91, "lower_mark_eV": -6.4, "upper_mark_eV": -0.6}, "O 2p": {"electrons_per_atom": 5.1, "centre_eV": -2.9, "lower_mark_eV": -5.5, "upper_mark_eV": -0.9}}, "shares_within_0.3_eV_of_the_valence_band_top_percent": {"Fe 3d": 50, "O 2p": 45, "Ni 3d": 3, "the rest": 2}, "shares_within_0.3_eV_of_the_conduction_band_bottom_percent": {"O 2p": 43, "Ni 3d": 42, "Fe 3d": 9, "the rest": 5}, "shares_of_the_highest_filled_state_percent": {"Fe 3d": 49, "O 2p": 48, "Ni 3d": 2, "the rest": 2}, "shares_of_the_lowest_empty_state_percent": {"Ni 3d": 45, "O 2p": 38, "Fe 3d": 8, "the rest": 8}}, "structure": {"cell": {"a": 4.87, "b": 8.421, "c": 4.958, "beta": 109.47}, "sites": [["Li", "2a", 0, 0, 0], ["Li", "2a", 0, 0.3244, 0], ["Li", "2a", 0, 0.6658, 0], ["Li", "2b", 0, 0.1613, 0.5], ["Ni", "2b", 0, 0.8303, 0.5], ["Fe", "2b", 0, 0.4952, 0.5], ["O", "4c", 0.2174, 0.6633, 0.7249], ["O", "4c", 0.2482, 0.4824, 0.2756], ["O", "4c", 0.246, 0.8419, 0.2793]], "relaxed_in": "r²SCAN+U (U = 2.4 eV on Ni and 2.5 eV on Fe)", "starting_structure": "a calculated one from the Open Quantum Materials Database"}, "ground_state": {"method": "r²SCAN+U", "program": "our DFT code", "energy_above_hull_meV_per_atom": 14, "magnetic_order": "antiferromagnetic"}, "notes_on_the_results": {"notes": ["The remaining notes are on the crystal's structure and ground state.", "The electrons with a U may settle in several states, and this is the lowest that a search found in this cell."]}, "run_times": {"this_property": ["Our DFT code, r²SCAN+U single point with density of states (24 atoms, 108 k-points, 1,014-point k-mesh for the density of states, spin-polarised): 86 s on 16 vCPUs (Intel Xeon)."]}}